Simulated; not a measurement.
{"formula": "Ni8Rh2Sn", "space_group": "C2/m", "property": "band gap", "method": {"name": "HSE06, without phonons or spin–orbit coupling", "program": "dft", "known_error": "In our tests HSE06 closed several narrow gaps, of up to 0.3 eV, and an optical one of 0.75 eV. A zero can also be false where the real crystal has a lower symmetry."}, "notes": ["The remaining notes are on the crystal's structure and ground state.", "The magnetic orders were compared without spin–orbit coupling, which is strong on Rh, and can change which is lowest.", "r²SCAN can give a metal moments that are too large, or that the real one lacks, and can choose the wrong order."], "values": {"band_gap_eV": 0.0}, "structure": {"cell": {"a": 13.088, "b": 3.627, "c": 5.752, "beta": 105.34}, "sites": [["Ni", "4i", 0.0904, 0, 0.4621], ["Ni", "4i", 0.185, 0, 0.9135], ["Ni", "4i", 0.361, 0, 0.8129], ["Ni", "4i", 0.4535, 0, 0.2843], ["Rh", "4i", 0.275, 0, 0.3584], ["Sn", "2a", 0, 0, 0]], "relaxed_in": "r²SCAN", "starting_structure": "a calculated one from the Alexandria database"}, "ground_state": {"method": "r²SCAN", "program": "dft", "energy_above_hull_meV_per_atom": 91, "band_gap_eV": 0.0, "band_gap_with_spin_orbit_eV": 0.0, "magnetic_order": "ferromagnetic"}, "notes_on_the_results": {"notes": ["Neither spin has a gap at the Fermi level in HSE06."]}, "run_times": {"this_property": ["HSE06 single point with band energies (11 atoms, 135 k-points, bands at 16 k-points, spin-polarised): 3.7 min on 16 vCPUs (Intel Xeon).", "HSE06 single point (11 atoms, 135 k-points, spin-polarised): 2.2 min on 16 vCPUs (Intel Xeon).", "Together these used 94 vCPU-minutes."]}}